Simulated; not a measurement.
{"formula": "Sr3GeSe4", "space_group": "Pmm2", "property": "electric field gradients and quadrupole couplings", "method": {"name": "r²SCAN+rVV10", "program": "dft", "known_error": "In our tests on 74 crystals, 83 quadrupole couplings of various elements lay typically 10% from the measured ones, and within 25% four times in five, though small ones can be far off."}, "notes": ["The gradients are for atoms at rest. Vzz is the tensor's principal value of largest size. A coupling is the size of eQVzz/h, for the isotope's tabulated quadrupole moment Q (Stone, IAEA, INDC(NDS)-0833, 2021). A site's number counts its element's sites in the structure's order.", "The remaining notes are on the crystal's structure and ground state.", "The gap in r²SCAN+rVV10 is typically 20 to 30% too narrow, by our tests."], "caution": "The crystal's structure or ground state is in some doubt; see the notes after the results.", "structure": {"cell": {"a": 4.287, "b": 12.236, "c": 4.424}, "sites": [["Sr", "1a", 0, 0, 0], ["Sr", "2h", 0.5, 0.2553, 0.4967], ["Ge", "1b", 0, 0.5, 0.0299], ["Se", "1c", 0.5, 0, 0.4996], ["Se", "1d", 0.5, 0.5, 0.3894], ["Se", "2g", 0, 0.2581, 0.9977]], "relaxed_in": "r²SCAN+rVV10", "starting_structure": "a calculated one from the Open Quantum Materials Database"}, "values": {"sites": {"Sr1": {"Vzz_1e21_V_per_m2": 2.29, "asymmetry": 0.42, "isotope": "87Sr", "quadrupole_coupling_size_MHz": 16.9, "highest_NQR_line_MHz": 2.77}, "Sr2": {"Vzz_1e21_V_per_m2": -1.43, "asymmetry": 0.6, "isotope": "87Sr", "quadrupole_coupling_size_MHz": 10.5, "highest_NQR_line_MHz": 1.7}, "Ge": {"Vzz_1e21_V_per_m2": 4.91, "asymmetry": 0.0, "Vzz_axis": "along b (towards a neighbouring Se)", "isotope": "73Ge", "quadrupole_coupling_size_MHz": 23.2, "highest_NQR_line_MHz": 3.87}, "Se1": {"Vzz_1e21_V_per_m2": -1.15, "asymmetry": 0.24}, "Se2": {"Vzz_1e21_V_per_m2": -25.5, "asymmetry": 0.67}, "Se3": {"Vzz_1e21_V_per_m2": 10.9, "asymmetry": 0.25}}}, "ground_state": {"method": "r²SCAN+rVV10", "program": "dft", "energy_above_hull_meV_per_atom": 69, "magnetic_order": "none"}, "notes_on_the_results": {"notes": ["By Löwdin's projections, Ge's p orbital along the axis of Vzz holds 0.57 electrons, and the two across it 0.62 each on average. These counts move charge from anions to cations, so they compare only between sites with like neighbours, and to about 0.03 electron. In our tests an imbalance of under 0.2 electron followed the gradient poorly.", "The remaining notes are on the crystal's structure and ground state.", "The crystal's relaxation began in space group Pm with 8 atoms in the primitive cell, and ended within 0.03 Å of the higher symmetry of space group Pmm2.", "Another structure of this formula, one from Alexandria in space group Pmn2_1, lies 19 meV per atom below the crystal."]}, "run_times": {"this_property": ["r²SCAN+rVV10 single point with electric field gradients (8 atoms, 168 k-points): 27 s on 4 vCPUs (AMD EPYC).", "r²SCAN+rVV10 single point (8 atoms, 168 k-points): 38 s on 4 vCPUs (AMD EPYC).", "Together these used 4.3 vCPU-minutes."]}}